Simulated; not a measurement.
{"material": "amorphous Hf₅₁Y₂₃Zr₁₅Si₁₁ oxynitride with 16% N", "family": "amorphous high-κ oxides", "design": {"base": "Hf", "second": "Zr", "second_percent": 15, "third": "Y", "third_percent": 23, "fourth": "Si", "fourth_percent": 11, "nitrogen": 16}, "nominal_atomic_percent": {"Hf": 18.58, "N": 10.17, "O": 53.4, "Si": 4.01, "Y": 8.38, "Zr": 5.46}, "method": "One cell of this glass, which learned potentials quenched from the melt and DFT then relaxed. One cell's values scatter about the glass's. Springs kept the hot anions from pairing. So fast a quench leaves more disorder than a real glass has, and the composition may really crystallise or unmix. VASP then calculated the cells in r²SCAN+rVV10 at one k-point, without spin. A cell counts as relaxed if no force is over 0.15 eV/Å. A learned potential proposes how the ions follow a strain or a field, and directions in which it slides are pinned. That can leave one cell's modulus a fifth too high. The moduli are Voigt's averages, an upper bound. Neighbours are counted within 1.32 times the cation's usual distance to its three nearest anions, and their means are over the cations. The mean bond length averages each kind of bond's median. The formation energy is from the elements' crystals and molecules, whose runs had their own cutoff and k-meshes, with no correction. The electrons' responses are plain r²SCAN's. The spectrum is of independent electrons on a finer mesh, with the empty bands raised by HSE06's shift. Tauc's line is fitted where α is 30,000 to 200,000 per cm, and no gap is given where it ends well below the cells' lowest transitions. The index is at 633 nm, from ε∞ in a finite field, with that spectrum's dispersion.", "check_against_measurements": {"summary": "Against measurements on dense films and bulk glasses of oxides and oxynitrides, this method's mean error, and its root-mean-square error in a change, were: density 1% low and 5% (45 cases); Young's modulus 18% low and 21% (29 cases); index 1% high and 3% (34 cases); dielectric constant κ 3% low and 37% (76 cases); Tauc gap 13% low and 23% (31 cases, and 1 with no value). Over amorphous materials of all sorts, they were 1% high and 2% for 50 bond lengths, and 1% high and 13% for 53 coordination numbers. No formation energy or thermal conductivity was compared.", "properties": {"density": {"bar": "met", "least_change_taken_as_resolved": "12%"}, "Young's modulus": {"bar": "missed, with an error in a change of 21% (23% among films), against a bar of 11% and 64% for predicting no change", "least_change_taken_as_resolved": "26%"}, "refractive index": {"bar": "missed, with an error in a change of 4.1% among films, against a bar of 3.5% and 19% for predicting no change", "least_change_taken_as_resolved": "7%"}, "dielectric constant κ": {"bar": "missed, with an error in a change of 37% (45% among films), against a bar of 15% and 90% for predicting no change", "least_change_taken_as_resolved": "57%"}, "Tauc gap": {"bar": "missed, with an error in a change of 23%, against a bar of 9% and 39% for predicting no change", "least_change_taken_as_resolved": "26%"}, "mean bond length": {"bar": "missed, with an error in a change of 2.7% among films, against a bar of 2% and 22% for predicting no change", "least_change_taken_as_resolved": "4%"}, "mean coordination number": {"bar": "missed, with an error in a change of 13% (15% among films), against a bar of 10% and 69% for predicting no change", "least_change_taken_as_resolved": "17%"}}}, "atoms_in_the_cell": {"Hf": 18, "N": 10, "O": 51, "Si": 4, "Y": 8, "Zr": 5}, "density_g_per_cm3": 7.499, "youngs_modulus_gpa": 159.563, "mean_coordination": 6.257, "mean_bond_length_angstrom": 2.153, "formation_energy_ev_per_atom": -3.34, "bulk_modulus_gpa": 129.507, "shear_modulus_gpa": 61.624, "failures": [], "structure_from_the_learned_potential": {"cubic_cell_side_angstrom": 10.659, "positions_angstrom": {"Hf": [[1.876, 5.969, 0.822], [10.054, 0.997, 7.098], [2.867, 4.545, 6.074], [9.501, 6.157, 2.003], [8.026, 6.338, 4.656], [4.752, 7.514, 0.188], [4.101, 9.554, 2.522], [1.599, 1.157, 1.576], [9.35, 2.807, 3.808], [1.901, 6.465, 8.391], [7.212, 9.206, 0.994], [4.708, 1.402, 10.454], [7.906, 6.467, 9.775], [5.998, 3.197, 5.033], [10.097, 4.13, 10.223], [4.185, 1.753, 7.218], [5.206, 6.744, 3.383], [2.147, 6.876, 3.927]], "N": [[7.511, 4.567, 5.749], [5.67, 8.115, 1.904], [3.482, 5.954, 2.252], [5.571, 0.217, 1.302], [3.781, 8.151, 3.994], [8.547, 5.074, 0.524], [5.591, 2.881, 3.045], [3.486, 0.129, 6.058], [6.167, 2.872, 9.919], [2.668, 0.865, 10.554]], "O": [[5.475, 3.619, 7.201], [3.839, 2.821, 5.193], [5.756, 9.327, 6.581], [3.438, 6.147, 10.088], [3.702, 5.401, 7.791], [6.981, 5.696, 2.918], [2.019, 4.811, 4.282], [9.416, 4.86, 3.669], [1.518, 4.509, 9.736], [8.166, 2.353, 2.02], [3.034, 8.238, 8.235], [10.209, 2.588, 5.626], [4.687, 5.056, 4.7], [6.384, 6.036, 7.957], [0.781, 7.151, 2.231], [4.217, 3.645, 0.794], [8.0, 1.363, 7.972], [8.454, 8.04, 8.541], [6.214, 8.47, 9.868], [5.82, 1.271, 6.032], [2.72, 6.811, 5.995], [0.799, 0.416, 8.451], [9.101, 9.753, 6.942], [2.301, 2.571, 2.788], [9.0, 7.625, 3.394], [0.442, 8.09, 7.704], [5.109, 0.548, 8.688], [3.253, 8.759, 0.761], [0.55, 0.126, 5.688], [8.52, 7.664, 0.695], [0.316, 4.812, 1.33], [3.637, 2.724, 9.0], [7.699, 2.001, 4.535], [5.447, 10.413, 4.019], [9.19, 6.949, 6.26], [1.128, 7.263, 10.141], [7.873, 3.936, 8.241], [8.297, 10.337, 2.335], [2.234, 2.57, 6.992], [0.362, 2.25, 0.293], [10.489, 1.362, 2.928], [2.338, 10.545, 3.02], [8.116, 10.506, 10.327], [0.248, 10.226, 0.995], [8.744, 2.495, 10.185], [1.151, 5.132, 7.016], [10.433, 2.854, 8.286], [5.99, 5.774, 10.551], [6.313, 7.208, 5.07], [9.644, 5.628, 8.877], [0.893, 8.28, 4.599]], "Si": [[9.512, 8.168, 7.315], [6.775, 4.637, 7.246], [5.099, 10.465, 5.619], [7.574, 2.524, 9.064]], "Y": [[9.799, 4.525, 6.907], [10.425, 9.306, 3.128], [1.977, 1.496, 4.809], [4.793, 7.287, 6.716], [7.121, 9.955, 8.29], [1.674, 9.425, 9.892], [1.929, 9.104, 6.302], [6.712, 4.07, 1.308]], "Zr": [[3.713, 3.944, 2.947], [4.603, 4.462, 9.531], [1.613, 2.287, 9.139], [6.623, 1.102, 2.868], [9.292, 0.992, 0.853]]}}, "structure_relaxed_by_dft": {"cubic_cell_side_angstrom": 10.646, "positions_angstrom": {"Hf": [[1.871, 5.954, 0.835], [10.038, 1.013, 7.08], [2.867, 4.54, 6.073], [9.477, 6.157, 1.99], [8.032, 6.353, 4.652], [4.734, 7.513, 0.165], [4.087, 9.538, 2.521], [1.589, 1.147, 1.576], [9.338, 2.813, 3.782], [1.889, 6.435, 8.392], [7.21, 9.177, 0.986], [4.694, 1.395, 10.453], [7.893, 6.456, 9.745], [6.004, 3.197, 5.028], [10.083, 4.12, 10.191], [4.188, 1.761, 7.213], [5.209, 6.741, 3.38], [2.139, 6.861, 3.941]], "N": [[7.516, 4.57, 5.75], [5.65, 8.103, 1.884], [3.482, 5.94, 2.262], [5.555, 0.203, 1.307], [3.785, 8.139, 4.023], [8.532, 5.06, 0.502], [5.586, 2.889, 3.039], [3.485, 0.135, 6.048], [6.163, 2.86, 9.921], [2.653, 0.861, 10.526]], "O": [[5.479, 3.612, 7.208], [3.851, 2.824, 5.197], [5.752, 9.309, 6.558], [3.416, 6.129, 10.081], [3.696, 5.386, 7.789], [7.001, 5.713, 2.9], [2.014, 4.791, 4.281], [9.403, 4.862, 3.665], [1.522, 4.498, 9.714], [8.163, 2.368, 2.012], [3.047, 8.212, 8.253], [10.198, 2.582, 5.601], [4.687, 5.053, 4.705], [6.378, 6.042, 7.952], [0.793, 7.137, 2.242], [4.182, 3.621, 0.789], [7.99, 1.376, 7.949], [8.435, 8.036, 8.529], [6.209, 8.459, 9.848], [5.818, 1.265, 6.019], [2.708, 6.789, 6.002], [0.801, 0.408, 8.425], [9.093, 9.752, 6.935], [2.3, 2.544, 2.802], [8.997, 7.639, 3.384], [0.446, 8.091, 7.718], [5.113, 0.546, 8.682], [3.235, 8.746, 0.765], [0.545, 0.124, 5.674], [8.521, 7.648, 0.684], [0.299, 4.806, 1.318], [3.636, 2.714, 8.989], [7.692, 2.009, 4.521], [5.435, 10.396, 4.0], [9.193, 6.959, 6.248], [1.115, 7.246, 10.144], [7.87, 3.959, 8.261], [8.274, 10.332, 2.324], [2.237, 2.565, 6.984], [0.369, 2.251, 0.292], [10.463, 1.357, 2.912], [2.306, 10.501, 3.015], [8.087, 10.501, 10.304], [0.245, 10.216, 0.983], [8.742, 2.484, 10.166], [1.149, 5.117, 7.009], [10.417, 2.845, 8.263], [5.97, 5.774, 10.539], [6.317, 7.202, 5.064], [9.652, 5.636, 8.85], [0.885, 8.258, 4.623]], "Si": [[9.504, 8.172, 7.312], [6.775, 4.642, 7.242], [5.094, 10.451, 5.604], [7.565, 2.525, 9.054]], "Y": [[9.792, 4.521, 6.882], [10.441, 9.308, 3.139], [1.973, 1.5, 4.814], [4.787, 7.281, 6.703], [7.099, 9.954, 8.273], [1.647, 9.396, 9.879], [1.931, 9.098, 6.307], [6.707, 4.072, 1.304]], "Zr": [[3.702, 3.923, 2.951], [4.581, 4.449, 9.528], [1.612, 2.268, 9.131], [6.618, 1.088, 2.858], [9.278, 0.992, 0.845]]}}, "run_times": ["melt and quench on the learned potential PET-MAD-S 1.6 (with VASP's single points, to correct its pressure), 6 runs (96 to 101 atoms): 5,274 to 13,722 s each on 4 vCPUs (AMD EPYC).", "r²SCAN+rVV10 relaxation in VASP, 6 runs (96 to 101 atoms): 282 to 709 s each on 16 vCPUs (AMD EPYC).", "r²SCAN response to a field in VASP, 4 runs (96 to 99 atoms): 1,644 to 2,134 s each on 16 vCPUs (AMD EPYC).", "r²SCAN+rVV10 force constants in VASP, 4 runs (96 to 99 atoms): 471 to 973 s each on 16 vCPUs (AMD EPYC, Intel Xeon).", "r²SCAN+rVV10 elastic constants in VASP, 6 runs (96 to 101 atoms): 1,096 to 2,461 s each on 16 vCPUs (AMD EPYC).", "HSE06 levels in VASP, 4 runs (96 to 99 atoms): 203 to 505 s each on 16 vCPUs (AMD EPYC).", "r²SCAN optical spectrum in VASP, 4 runs (96 to 99 atoms): 551 to 1,313 s each on 16 vCPUs (AMD EPYC, Intel Xeon)."]}